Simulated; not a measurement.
{"formula": "MoTe2", "space_group": "P6_3/mmc", "property": "vacancy", "of": {"defect": "Mo vacancy", "charge": 0}, "method": {"name": "r²SCAN+rVV10 supercell, relaxed in a fixed cell", "program": "dft", "known_error": "In 25 pure metals the vacancy's energy was 0.3 eV from the measured one on average and up to 1.1 eV off, and five vacancies other than O's in compounds with a gap were 0.2 to 1.1 eV too low; no alloy or metallic compound was checked, and of magnetic compounds only two oxides, whose O vacancies were 0.3 and 0.9 eV too high."}, "notes": ["Those differ slightly, which adds to the error of any difference between the runs, and can by itself fail a check.", "It is in a supercell of 72 atoms that repeats every 12.3 Å.", "In the compound the chemical potential of Mo is at most its element's, and wherever it is lower, the vacancy costs less by as much.", "A hybrid might put the form with bonded anions lowest, since a functional without exact exchange favours holes that are spread out. HSE with 34.5% exact exchange and spin–orbit coupling puts the Te–Te pair of CdTe's Cd vacancy 0.52 eV under the tetrahedral form (Kavanagh et al., arXiv:2103.00984).", "Only the neutral defect was calculated, though in a crystal with a gap a charged one may cost less.", "The values leave out spin–orbit coupling.", "The remaining notes are on the crystal's structure and ground state.", "Without spin–orbit coupling, a narrow gap in r²SCAN+rVV10 of a compound of Sb, Te, Hg or Tl can be too wide as well as too narrow."], "structure": {"cell": {"a": 3.542, "c": 14.18}, "sites": [["Mo", "2c", "1/3", "2/3", 0.25], ["Te", "4f", "1/3", "2/3", 0.6234]], "relaxed_in": "r²SCAN+rVV10", "starting_structure": "a measured one from the Crystallography Open Database"}, "values": {"formation_energy_with_its_atom_put_in_its_element_eV": 3.84, "the_same_with_no_atom_moved_eV": 4.16, "element_as": "bcc Mo (space group Im-3m)", "change_of_net_moment_muB": 4.0}, "ground_state": {"method": "r²SCAN+rVV10", "program": "dft", "energy_above_hull_meV_per_atom": 0, "magnetic_order": "none"}, "notes_on_the_results": {"notes": ["Relaxing moves the nearest atoms: 6 Te by 0.02 to 0.18 Å inwards.", "The crystal's gap in r²SCAN+rVV10 is 0.87 eV, and the vacancy leaves 7.0 empty states in it, about 0.6 eV above the valence band.", "A learned potential (PET-OMat) gave DFT its first guess, and found no other low minimum by pushing the atoms around this vacancy. Five further starting structures for DFT had a new bond or two between the vacancy's anions. One of those gave the lowest form. Also relaxed: the same site from its first guess, 0.08 eV higher (its largest move is Te's 0.15 Å); the same site from a starting structure with bonded anions, 0.17 eV higher (its largest move is Te's 0.23 Å); the same site from a starting structure with bonded anions, 0.25 eV higher (its largest move is Te's 0.27 Å and its shortest new contact is Te–Te at 3.04 Å); the same site from a starting structure with bonded anions, 0.27 eV higher."]}, "run_times": {"this_property": ["The learned potential PET-OMat, relaxations of a supercell with a vacancy (71 atoms, 1 defect position): 52 s on 16 vCPUs (Intel Xeon).", "r²SCAN+rVV10 relaxation in a fixed cell, 12 runs (2×2×2 k-mesh): from 83 s (72 atoms, 5 steps) to 5.8 min (71 atoms, spin-polarised, 10 steps) on 16 vCPUs, summing to 39 min.", "r²SCAN+rVV10 single point, 16 runs (71 atoms, spin-polarised): from 58 s to 3.1 min (both of those: 2×2×2 k-mesh) on 16 vCPUs, summing to 35 min.", "r²SCAN+rVV10 single point (71 atoms, 2×2×2 k-mesh, spin-polarised): 4 s on one H100 GPU.", "r²SCAN+rVV10 single point, 3 runs: from 5 s (6 atoms, 96 k-points) to 3.1 min (71 atoms, 2×2×2 k-mesh, spin-polarised) on 4 vCPUs, summing to 3.3 min.", "r²SCAN+rVV10 single point, with its SCF unconverged, 2 runs (71 atoms, 2×2×2 k-mesh, spin-polarised): 33 to 49 min each on 16 vCPUs.", "r²SCAN+rVV10 single point (71 atoms, 2×2×2 k-mesh, spin-polarised): 5.0 min on one H100 GPU.", "r²SCAN+rVV10 single point (71 atoms, 2×2×2 k-mesh, spin-polarised): 36 min on 32 vCPUs (AMD EPYC).", "r²SCAN+rVV10 single point, 3 runs (71 atoms, 2×2×2 k-mesh, spin-polarised): 19 to 30 min each on 16 vCPUs (AMD EPYC), summing to 69 min.", "Together these used 80 vCPU-hours and 5.1 min of an H100.", "Its runs, timed or not, include those on the perfect crystal, but not any shared ones behind its element's energy."]}}